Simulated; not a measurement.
{"material": "amorphous Si₇₃Zr₂₀Ca₇ oxynitride with 42% N", "family": "silicate glasses and oxynitrides", "design": {"base": "Si", "second": "Ca", "second_percent": 7, "third": "Zr", "third_percent": 20, "fourth": null, "fourth_percent": 0, "nitrogen": 42}, "nominal_atomic_percent": {"Ca": 2.7, "N": 25.82, "O": 35.65, "Si": 28.13, "Zr": 7.71}, "method": "One cell of this glass, which learned potentials quenched from the melt and DFT then relaxed. One cell's values scatter about the glass's. Springs kept the hot anions from pairing. So fast a quench leaves more disorder than a real glass has, and the composition may really crystallise or unmix. VASP then calculated the cells in r²SCAN+rVV10 at one k-point, without spin. A learned potential proposes how the ions follow a strain or a field, and directions in which it slides are pinned. That can leave one cell's modulus a fifth too high. The moduli are Voigt's averages, an upper bound. Neighbours are counted within 1.32 times the cation's usual distance to its three nearest anions, and their means are over the cations. The mean bond length averages each kind of bond's median. The formation energy is from the elements' crystals and molecules, with no correction. The electrons' responses are plain r²SCAN's. The spectrum is of independent electrons on a finer mesh, with the empty bands raised by HSE06's shift. Tauc's line is fitted where α is 30,000 to 200,000 per cm, and no gap is given where it ends well below the cells' lowest transitions. The index is at 633 nm, from ε∞ in a finite field, with that spectrum's dispersion.", "check_against_measurements": {"summary": "Against measurements on dense films and bulk glasses of oxides and oxynitrides, this method's mean error, and its root-mean-square error in a change, were: density 1% low and 5% (45 cases); Young's modulus 18% low and 21% (29 cases); index 1% high and 3% (34 cases); dielectric constant κ 3% low and 37% (76 cases); Tauc gap 13% low and 23% (31 cases, and 1 with no value). Over amorphous materials of all sorts, they were 1% high and 2% for 50 bond lengths, and 1% high and 13% for 53 coordination numbers. No formation energy or thermal conductivity was compared.", "properties": {"density": {"bar": "met", "least_change_taken_as_resolved": "12%"}, "Young's modulus": {"bar": "missed, with an error in a change of 21% (23% among films), against a bar of 11% and 64% for predicting no change", "least_change_taken_as_resolved": "26%"}, "refractive index": {"bar": "missed, with an error in a change of 4.1% among films, against a bar of 3.5% and 19% for predicting no change", "least_change_taken_as_resolved": "7%"}, "dielectric constant κ": {"bar": "missed, with an error in a change of 37% (45% among films), against a bar of 15% and 90% for predicting no change", "least_change_taken_as_resolved": "45%"}, "Tauc gap": {"bar": "missed, with an error in a change of 23%, against a bar of 9% and 39% for predicting no change", "least_change_taken_as_resolved": "26%"}, "mean bond length": {"bar": "missed, with an error in a change of 2.7% among films, against a bar of 2% and 22% for predicting no change", "least_change_taken_as_resolved": "4%"}, "mean coordination number": {"bar": "missed, with an error in a change of 13% (15% among films), against a bar of 10% and 69% for predicting no change", "least_change_taken_as_resolved": "17%"}}}, "atoms_in_the_cell": {"Ca": 3, "N": 26, "O": 36, "Si": 28, "Zr": 8}, "density_g_per_cm3": 3.251, "youngs_modulus_gpa": 112.535, "mean_coordination": 4.462, "mean_bond_length_angstrom": 1.884, "formation_energy_ev_per_atom": -2.26, "bulk_modulus_gpa": 85.107, "shear_modulus_gpa": 43.972, "failures": [], "structure_from_the_learned_potential": {"cubic_cell_side_angstrom": 10.976, "positions_angstrom": {"Ca": [[4.935, 4.98, 1.085], [8.461, 10.8, 10.257], [2.065, 9.61, 6.461]], "N": [[1.552, 8.439, 2.374], [9.787, 6.445, 5.219], [4.589, 8.142, 6.852], [3.473, 3.996, 5.673], [10.135, 3.981, 9.671], [8.575, 9.128, 4.006], [7.137, 6.329, 2.211], [0.68, 1.822, 2.098], [0.975, 5.175, 0.941], [2.373, 6.029, 3.492], [3.932, 7.893, 9.189], [7.865, 0.915, 3.46], [10.541, 6.542, 2.781], [6.928, 10.637, 5.876], [10.242, 10.356, 2.462], [8.728, 8.41, 6.832], [3.616, 1.281, 9.812], [1.018, 10.469, 0.428], [2.281, 2.196, 3.996], [6.517, 3.554, 2.104], [0.24, 4.237, 3.5], [5.351, 1.878, 4.397], [2.955, 10.861, 2.491], [3.949, 8.436, 3.928], [10.235, 9.422, 9.275], [6.544, 7.943, 4.873]], "O": [[6.394, 4.267, 4.835], [3.535, 10.779, 5.128], [8.15, 1.963, 6.676], [3.094, 2.403, 1.27], [4.78, 5.61, 7.967], [2.528, 0.948, 7.257], [5.004, 2.553, 7.287], [8.657, 4.501, 3.489], [6.685, 0.865, 8.692], [7.5, 9.098, 0.675], [1.107, 7.915, 10.557], [1.347, 8.202, 4.881], [9.838, 1.323, 0.367], [7.725, 6.806, 10.161], [3.445, 9.224, 0.518], [8.417, 5.673, 7.606], [1.443, 2.918, 10.098], [5.611, 10.361, 3.432], [4.335, 4.268, 3.2], [10.768, 10.249, 6.587], [5.479, 7.576, 0.387], [2.353, 6.65, 7.176], [3.155, 6.55, 0.428], [1.63, 5.735, 9.42], [8.746, 10.871, 7.847], [4.488, 6.18, 5.119], [10.673, 1.944, 4.846], [1.913, 10.031, 8.929], [4.387, 10.429, 8.173], [10.762, 6.79, 7.712], [4.114, 3.708, 10.314], [0.92, 4.3, 7.568], [0.017, 1.958, 8.067], [6.808, 3.782, 9.484], [8.755, 4.479, 0.847], [6.398, 8.93, 9.193]], "Si": [[0.428, 3.326, 8.803], [0.748, 9.447, 10.008], [2.412, 1.516, 2.452], [4.985, 8.96, 8.336], [0.949, 5.534, 2.599], [0.644, 2.609, 3.723], [3.03, 0.259, 8.646], [8.856, 10.648, 3.286], [6.868, 8.076, 10.567], [9.899, 5.405, 3.946], [10.867, 0.472, 1.324], [1.577, 6.376, 10.888], [9.35, 6.736, 6.783], [2.18, 9.697, 1.464], [5.771, 3.385, 3.594], [2.386, 7.753, 3.655], [7.724, 4.707, 2.173], [2.979, 2.584, 10.634], [7.675, 9.008, 5.523], [3.947, 7.854, 10.854], [3.841, 6.882, 7.813], [6.459, 0.576, 4.3], [1.106, 5.887, 7.903], [3.995, 10.183, 3.71], [4.946, 7.757, 5.216], [7.39, 0.639, 7.232], [9.734, 9.528, 7.698], [3.49, 5.056, 4.358]], "Zr": [[8.328, 5.009, 9.513], [5.31, 4.397, 6.449], [10.056, 1.259, 6.548], [10.529, 3.509, 0.63], [5.401, 2.399, 9.187], [6.875, 8.114, 2.702], [10.638, 8.323, 3.653], [3.548, 1.876, 5.651]]}}, "structure_relaxed_by_dft": {"cubic_cell_side_angstrom": 10.959, "positions_angstrom": {"Ca": [[4.933, 4.957, 1.055], [8.417, 10.804, 10.236], [2.075, 9.587, 6.473]], "N": [[1.558, 8.436, 2.371], [9.733, 6.453, 5.2], [4.586, 8.127, 6.831], [3.504, 3.988, 5.675], [10.104, 3.973, 9.64], [8.571, 9.141, 4.027], [7.117, 6.317, 2.181], [0.682, 1.818, 2.104], [0.982, 5.147, 0.934], [2.38, 6.017, 3.486], [3.91, 7.9, 9.159], [7.897, 0.956, 3.535], [10.539, 6.528, 2.778], [6.89, 10.613, 5.893], [10.211, 10.336, 2.439], [8.693, 8.386, 6.85], [3.602, 1.277, 9.81], [1.035, 10.463, 0.427], [2.281, 2.2, 4.0], [6.514, 3.53, 2.077], [0.249, 4.239, 3.529], [5.343, 1.867, 4.38], [2.973, 10.851, 2.49], [3.967, 8.42, 3.899], [10.202, 9.424, 9.284], [6.553, 7.913, 4.865]], "O": [[6.404, 4.26, 4.808], [3.564, 10.751, 5.135], [8.108, 1.97, 6.693], [3.086, 2.414, 1.27], [4.777, 5.604, 7.972], [2.514, 0.961, 7.249], [5.033, 2.559, 7.275], [8.655, 4.484, 3.458], [6.672, 0.864, 8.723], [7.475, 9.101, 0.701], [1.112, 7.901, 10.544], [1.358, 8.198, 4.877], [9.819, 1.316, 0.357], [7.767, 6.843, 10.13], [3.474, 9.207, 0.531], [8.348, 5.644, 7.572], [1.416, 2.91, 10.079], [5.636, 10.347, 3.421], [4.341, 4.255, 3.177], [10.739, 10.218, 6.575], [5.478, 7.541, 0.357], [2.343, 6.633, 7.143], [3.157, 6.531, 0.426], [1.644, 5.729, 9.393], [8.713, 10.846, 7.838], [4.492, 6.166, 5.109], [10.652, 1.914, 4.827], [1.909, 10.004, 8.908], [4.377, 10.429, 8.135], [10.716, 6.739, 7.704], [4.074, 3.722, 10.284], [0.928, 4.271, 7.545], [10.958, 1.921, 8.054], [6.752, 3.825, 9.504], [8.736, 4.489, 0.816], [6.38, 8.941, 9.191]], "Si": [[0.41, 3.299, 8.771], [0.742, 9.433, 10.001], [2.418, 1.52, 2.458], [4.973, 8.958, 8.308], [0.959, 5.512, 2.591], [0.646, 2.607, 3.726], [3.017, 0.265, 8.638], [8.852, 10.652, 3.295], [6.866, 8.075, 10.554], [9.882, 5.397, 3.94], [10.859, 0.473, 1.317], [1.576, 6.355, 10.872], [9.301, 6.715, 6.771], [2.196, 9.687, 1.459], [5.772, 3.365, 3.574], [2.392, 7.741, 3.645], [7.71, 4.694, 2.152], [2.956, 2.588, 10.618], [7.661, 8.989, 5.534], [3.942, 7.836, 10.823], [3.83, 6.871, 7.796], [6.466, 0.58, 4.322], [1.102, 5.864, 7.881], [4.014, 10.17, 3.701], [4.953, 7.738, 5.2], [7.349, 0.637, 7.245], [9.709, 9.503, 7.7], [3.499, 5.037, 4.346]], "Zr": [[8.293, 5.022, 9.499], [5.351, 4.41, 6.447], [10.004, 1.245, 6.524], [10.494, 3.49, 0.607], [5.388, 2.404, 9.19], [6.865, 8.105, 2.697], [10.621, 8.31, 3.652], [3.556, 1.876, 5.649]]}}, "run_times": ["melt and quench on the learned potential PET-MAD-S 1.6 (with VASP's single points, to correct its pressure), 6 runs (99 to 102 atoms): 4,587 to 8,021 s each on 4 vCPUs (AMD EPYC, Intel Xeon).", "r²SCAN+rVV10 relaxation in VASP, 6 runs (99 to 102 atoms): 227 to 681 s each on 16 vCPUs (AMD EPYC, Intel Xeon).", "r²SCAN response to a field in VASP, 4 runs (99 to 101 atoms): 1,442 to 1,978 s each on 16 vCPUs (AMD EPYC).", "r²SCAN+rVV10 force constants in VASP, 4 runs (99 to 101 atoms): 474 to 736 s each on 16 vCPUs (AMD EPYC, Intel Xeon).", "r²SCAN+rVV10 elastic constants in VASP, 6 runs (99 to 102 atoms): 564 to 1,206 s each on 16 vCPUs (AMD EPYC).", "HSE06 levels in VASP, 4 runs (99 to 101 atoms): 170 to 228 s each on 16 vCPUs (AMD EPYC).", "r²SCAN optical spectrum in VASP, 4 runs (99 to 101 atoms): 410 to 751 s each on 16 vCPUs (AMD EPYC, Intel Xeon)."]}